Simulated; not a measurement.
{"formula": "In3GaSb4", "space_group": "I-42m", "property": "shifts of the vibrations at Γ with pressure", "method": {"name": "harmonic modes at Γ, from force constants by displacements in r²SCAN+rVV10, in cells with 1% less and more volume, with the shape and atoms relaxed", "program": "The DFT code, with our own scripts for the modes and their slopes", "known_error": "In our tests on 14 insulators without moments, half of 62 measured slopes, all under 10 cm⁻¹ per GPa, were met within 0.4, and nine in ten within 1.1."}, "notes": ["A Grüneisen parameter is −d ln ν/d ln V, and a slope is that times the frequency over the bulk modulus, both at zero pressure and 0 K.", "Under 50 cm⁻¹ neither a Grüneisen parameter nor a slope counts as a value, since a small error in the forces can change them much.", "In our tests, two codes' Grüneisen parameters differed by up to 0.15 for lines above 170 cm⁻¹, and mostly by up to 0.4 for those from 90 to 150, and none under 90 was compared. For a line near 90 cm⁻¹ that pressure softens fast, they were −5.9 and −4.4.", "Polar modes are taken at their transverse frequencies.", "The values leave out spin–orbit coupling.", "The remaining notes are on the crystal's structure and ground state.", "With spin–orbit coupling a gap in r²SCAN+rVV10 is usually too narrow, so it needn't be nearer the real one than the gap without."], "caution": "The crystal's structure or ground state is in some doubt; see the notes after the results.", "structure": {"cell": {"a": 6.419, "c": 12.813}, "sites": [["In", "2a", 0, 0, 0], ["In", "4d", 0, 0.5, 0.25], ["Ga", "2b", 0, 0, 0.5], ["Sb", "8i", 0.2384, 0.2384, 0.3794]], "relaxed_in": "r²SCAN+rVV10", "starting_structure": "a calculated one from the Alexandria database"}, "values": {"highest_mode_slope_cm-1_per_GPa": 6.7, "highest_mode_gruneisen_parameter": 1.55, "least_gruneisen_parameter_of_modes_from_50_cm-1": -0.5, "modes": [{"frequency_cm-1": 41, "symmetry": "E", "allowed_in": "Raman and infrared", "gruneisen_parameter": null, "slope_cm-1_per_GPa": null, "kinetic_energy_and_motion": "In 48%, Sb 46%"}, {"frequency_cm-1": 56, "symmetry": "B1", "allowed_in": "Raman", "gruneisen_parameter": -0.4, "slope_cm-1_per_GPa": -0.5, "kinetic_energy_and_motion": "In 62%, Sb 38%"}, {"frequency_cm-1": 60, "symmetry": "B2", "allowed_in": "Raman and infrared", "gruneisen_parameter": -0.5, "slope_cm-1_per_GPa": -0.7, "kinetic_energy_and_motion": "Sb 41%, In 38%, Ga 20%"}, {"frequency_cm-1": 65, "symmetry": "E", "allowed_in": "Raman and infrared", "gruneisen_parameter": -0.5, "slope_cm-1_per_GPa": -0.7, "kinetic_energy_and_motion": "Sb 48%, In 40%"}, {"frequency_cm-1": 133, "symmetry": "A1", "allowed_in": "Raman", "gruneisen_parameter": 1.4, "slope_cm-1_per_GPa": 4.0, "kinetic_energy_and_motion": "Sb 100%"}, {"frequency_cm-1": 135, "symmetry": "A2", "allowed_in": "neither Raman nor infrared", "gruneisen_parameter": 1.3, "slope_cm-1_per_GPa": 3.8, "kinetic_energy_and_motion": "Sb 100%"}, {"frequency_cm-1": 144, "symmetry": "E", "allowed_in": "Raman and infrared", "gruneisen_parameter": 1.2, "slope_cm-1_per_GPa": 3.7, "kinetic_energy_and_motion": "In 78%, Ga 16%; stretches In–Sb"}, {"frequency_cm-1": 149, "symmetry": "A1", "allowed_in": "Raman", "gruneisen_parameter": 1.3, "slope_cm-1_per_GPa": 4.2, "kinetic_energy_and_motion": "Sb 100%"}, {"frequency_cm-1": 162, "symmetry": "B2", "allowed_in": "Raman and infrared", "gruneisen_parameter": 1.1, "slope_cm-1_per_GPa": 3.9, "kinetic_energy_and_motion": "In 77%; stretches In–Sb"}, {"frequency_cm-1": 174, "symmetry": "E", "allowed_in": "Raman and infrared", "gruneisen_parameter": 1.65, "slope_cm-1_per_GPa": 6.0, "kinetic_energy_and_motion": "Sb 54%, In 46%; stretches In–Sb"}, {"frequency_cm-1": 176, "symmetry": "B2", "allowed_in": "Raman and infrared", "gruneisen_parameter": 1.36, "slope_cm-1_per_GPa": 5.0, "kinetic_energy_and_motion": "Sb 54%, In 45%; stretches In–Sb"}, {"frequency_cm-1": 179, "symmetry": "E", "allowed_in": "Raman and infrared", "gruneisen_parameter": 1.45, "slope_cm-1_per_GPa": 5.4, "kinetic_energy_and_motion": "Sb 53%, In 46%; stretches In–Sb"}, {"frequency_cm-1": 186, "symmetry": "B1", "allowed_in": "Raman", "gruneisen_parameter": 1.54, "slope_cm-1_per_GPa": 6.0, "kinetic_energy_and_motion": "Sb 62%, In 38%; stretches In–Sb"}, {"frequency_cm-1": 202, "symmetry": "E", "allowed_in": "Raman and infrared", "gruneisen_parameter": 1.61, "slope_cm-1_per_GPa": 6.8, "kinetic_energy_and_motion": "Ga 58%, Sb 38%; stretches Ga–Sb"}, {"frequency_cm-1": 207, "symmetry": "B2", "allowed_in": "Raman and infrared", "gruneisen_parameter": 1.55, "slope_cm-1_per_GPa": 6.7, "kinetic_energy_and_motion": "Ga 61%, Sb 37%; stretches Ga–Sb"}], "bulk_modulus_GPa": 48, "percent_change_of_axes_for_1_percent_of_volume": {"a": 0.34, "c": 0.33}}, "ground_state": {"method": "r²SCAN+rVV10", "program": "dft", "energy_above_hull_meV_per_atom": 5, "magnetic_order": "none"}, "notes_on_the_results": {"notes": ["A separate calculation of its harmonic spectrum, by frozen waves, found no imaginary mode at its own wavevectors.", "The remaining notes are on the crystal's structure and ground state.", "In r²SCAN+rVV10, a gap as narrow as this crystal's is often half the real one, or less."]}, "run_times": {"this_property": ["r²SCAN+rVV10 relaxation in a fixed cell, 5 runs (8 atoms, 147 k-points): from 7 s (1 step) to 9 s (3 steps) on 16 vCPUs, summing to 40 s.", "r²SCAN+rVV10 finite-difference Γ-point phonons with their ground state, 4 runs (8 atoms): from 66 s (147 k-points) to 3.7 min (600 k-points) on 16 vCPUs (AMD EPYC), summing to 11 min.", "Together these used 3.2 vCPU-hours."]}}